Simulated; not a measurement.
{"formula": "Sr3CaO4", "space_group": "Cmmm", "property": "point defect", "of": {"defect": "F on O's site", "site": ["O", "4i", 0, 0.2551, 0]}, "method": {"name": "HSE06 supercell at one k-point, with the atoms held where r²SCAN left them after a search in PBEsol, and corrected for its size", "program": "VASP 6.6.1, with our DFT code for the band gap and the permittivities, and pydefect 0.10.1 for the correction"}, "notes": ["Charges from +1 to −1 were calculated, in a supercell of 48 atoms whose images lie 9.5 Å apart. There, at one mean-value k-point, away from Γ, VASP relaxed eleven defect structures with PBEsol, and then, with r²SCAN, the best at each charge that the defect held. A relaxation stops, often at its first step in the second functional, once it is predicted to gain under 4 meV more in the first or 8 meV in the second, and that gain is counted. One that runs out of steps may have up to 50 meV left. The size correction (after Kumagai and Oba) uses a static permittivity of 17.9 to 18.6 by axis. Of two sites it is on the one that is lowest at a charge of +1, by 0.05 eV in PBEsol. Its other charges were started only there, and on another site its levels may differ.", "Only the nearest neighbours are listed, so longer bonds may be left out.", "The remaining notes are on the crystal's structure and ground state.", "The gap in r²SCAN is typically 20 to 30% too narrow, by our tests."], "caution": "Some of these results are doubtful; see the notes after them.", "structure": {"cell": {"a": 7.181, "b": 10.146, "c": 3.587}, "sites": [["Sr", "2a", 0, 0, 0], ["Sr", "4f", 0.25, 0.25, 0.5], ["Ca", "2b", 0.5, 0, 0], ["O", "4h", 0.2589, 0, 0.5], ["O", "4i", 0, 0.2551, 0]], "relaxed_in": "r²SCAN", "starting_structure": "a calculated one from the Alexandria database"}, "values": {"host_band_gap_eV": 4.81, "stable_charges": [1, 0], "transition_levels": [{"charges": "+1/0", "above_valence_band_eV": 4.79, "below_conduction_band_eV": 0.02, "kind": "shallow donor"}]}, "ground_state": {"method": "r²SCAN", "program": "our DFT code", "energy_above_hull_meV_per_atom": 27, "magnetic_order": "none"}, "notes_on_the_results": {"notes": ["VASP then ran HSE06 on two of the defect's structures and on the perfect cell, with the atoms held. Those are the states that were stable in r²SCAN or might become so, and the hybrid hasn't tested any other charge. The valence-band top is the perfect cell's highest level, moved by r²SCAN's step from its k-point to the true top, and the gap of 4.8 eV is HSE06's by our DFT code.", "As the Fermi level rises through the gap, the defect's charge goes from +1 to 0. (+1/0) is shallow: no deeper state of its electron was found, and a hydrogen-like model with a calculated band mass of 0.54 free-electron masses binds it by roughly 0.022 eV. No negative state was found to be stable in the gap.", "Counting from the valence-band top, the study from r²SCAN's energies, in the same gap, has (+1/0) shallow, about 0.022 eV from the conduction-band bottom by a hydrogen-like model.", "At a charge of +1, it has 5 Sr at 2.60 to 2.66 Å and 1 Ca at 2.63 Å, where O had 1 Ca at 2.48 Å and 5 Sr at 2.54 to 2.59 Å.", "In HSE06 some of the charge is in a band at a charge of 0, so that state is left out.", "At a charge of −1 the extra electrons spread widely from each of the search's usual starting structures that settled in PBEsol, whose conduction band lies too low. So four distorted starting structures were relaxed again at a k-point where that band lies 0.64 eV higher. None gave a settled structure with those electrons localised in the gap. A DX centre isn't ruled out.", "These further numbers aren't settled. A state at a charge of 0 isn't counted, since some of the charge is in a band. If it is counted, then by HSE06's own states, at +1 and 0, (+1/0) lies 0.10 eV inside the conduction band. The energy of so spread an electron depends on the cell. At its one k-point, the perfect crystal's lowest empty level lies 0.43 eV above the conduction-band bottom, and the electron gains up to 0.17 eV by exchange with itself.", "A shallow level's depth isn't the hybrid's own, since the model takes its mass and permittivity from the study in r²SCAN. HSE06 often makes so wide a gap too narrow, by a few tenths of an eV or, in the widest, by over 2 eV, so levels may lie further from one edge or both than is given, and one just inside the true gap may be missed."], "on_the_method": {"known_error": "Twenty donors' levels were 0.13 eV from measured ones on average, but the eight deeper than 0.1 eV were 0.3 off and the worst 1.2."}}, "run_times": {"this_property": ["Our DFT code, r²SCAN single point (8 atoms, 80 k-points): 5 s on 4 vCPUs (AMD EPYC).", "Our DFT code, HSE06 single point with band energies, 2 runs (8 atoms, 54 k-points, bands at 1 k-point): 17 to 18 s each on 16 vCPUs (AMD EPYC).", "Our DFT code, r²SCAN single point with band energies (8 atoms, 128 k-points, bands at 4 k-points): 6 s on 4 vCPUs (AMD EPYC).", "Our DFT code, r²SCAN DFPT Γ-point phonons, permittivity and Born charges with their ground state (8 atoms, 80 k-points, further k-points of its own for the field's response): 9 s on 16 vCPUs (AMD EPYC).", "pydefect, finite-size charge corrections, 11 runs: 2 to 3 s each on 4 vCPUs, summing to 23 s.", "Its runs, timed or not, include those on the perfect crystal, and the semilocal search for the defect's structures."]}}